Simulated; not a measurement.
{"formula": "CuMnTeO6", "space_group": "P4_2nm", "property": "surface energy and work function", "of": {"face": "(0 0 1)", "terminations": ["CuO2, with TeO2 at 1.54 Å beneath it as cut", "MnO2, with TeO2 at 1.43 Å beneath it as cut"]}, "method": {"name": "r²SCAN on a slab", "program": "dft", "known_error": "In our r²SCAN tests on four faces of Fe and Ni, work functions were 0.25 to 1.0 eV too low, and Fe's mean surface energy matched measurement; other magnets' are untested."}, "notes": ["The slab was started in the crystal's magnetic order, and no other was tried at the face.", "The surface stress is rough: in our test on one face of a metal, it went from 0.8 to 1.9 N/m with the mesh and the thickness.", "The moments are sizes, for each element's outermost atoms, however deep those lie. Each is within a sphere whose radius is about 0.4 of its atom's shortest bond, so a change in that bond at the face changes the value by that alone.", "The cut breaks 9.6 Cu–O (2.00 Å) and 9.6 Mn–O (1.91 Å) bonds per nm², for the two new faces together.", "The slab's two sides differ, so its energy and stress are their means, and any pair of numbers is in the order of the terminations.", "The slab's atoms weren't shaken in DFT, so any distortion that orders the orbitals at the face may have been missed. In our tests with a U on six faces whose ions have a choice of orbitals, shaking lowered two surface energies, by 12 and 23%.", "The slab is bare and stoichiometric. A learned potential (PET-OMat) chose its cut and starting positions, from which r²SCAN relaxed it, with its middle held. A reconstruction may have been missed, and no other thickness was tried.", "The values leave out spin–orbit coupling.", "The remaining notes are on the crystal's structure and ground state.", "r²SCAN binds monovalent Cu in oxides too weakly against divalent Cu and the metal, by about 0.1 eV for each Cu atom in our test against measurement. So it makes Cu₂O unstable against CuO and Cu, though the real one is stable.", "Without a U, r²SCAN can turn an insulating oxide or halide with moments into a metal.", "r²SCAN can give a metal moments that are too large, or that the real one lacks, and can choose the wrong order."], "caution": "Some of these results are doubtful; see the notes after them.", "structure": {"cell": {"a": 4.558, "c": 8.947}, "sites": [["Cu", "2a", 0, 0, 0], ["Mn", "2a", 0, 0, 0.3324], ["Te", "2a", 0, 0, 0.6675], ["O", "4c", 0.1875, 0.1875, 0.4978], ["O", "4c", 0.2002, 0.2002, 0.8286], ["O", "4c", 0.1976, 0.1976, 0.172]], "relaxed_in": "r²SCAN", "starting_structure": "a calculated one from the Alexandria database", "slab": {"atoms": 36, "thickness_A": 17.9, "surface_cell": {"a": 4.56, "b": 4.56, "gamma": 90.0}}}, "values": {"mean_surface_energy_J_per_m2": 1.44, "work_function_eV": [6.67, 5.14], "mean_tensile_surface_stress_averaged_over_directions_N_per_m": 1.5, "outer_atoms_move_out_from_slab_middle_A": [{"O": -0.1, "Cu": -0.18}, {"O": -0.03, "Mn": -0.2}], "moment_within_spheres_of_topmost_atoms_μB": [{"Cu": 0.68, "Mn": 2.43}, {"Cu": 0.84, "Mn": 3.18}], "their_moment_within_spheres_in_the_crystal_μB": [{"Cu": 0.79, "Mn": 2.73}, {"Cu": 0.79, "Mn": 2.73}]}, "ground_state": {"method": "r²SCAN", "program": "dft", "energy_above_hull_meV_per_atom": 4, "magnetic_order": "ferrimagnetic"}, "notes_on_the_results": {"notes": ["In r²SCAN+U (U = 1.7 eV on Mn) the crystal is a metal. Here it's relaxed and cut without the U, which our slabs keep only for closed shells, or for magnets with a clear gap. The slab's d or f electrons may still have settled in other orbitals than the crystal's, which isn't checked directly."]}, "run_times": {"this_property": ["The learned potential PET-OMat, first guess at the structure, which DFT may not use (18 atoms): 10 s on 4 vCPUs (AMD EPYC).", "The learned potential PET-OMat, screening and relaxations of candidate slabs, 4 runs: from 73 s (at most 96 atoms, 1 face) to 4.6 min (at most 146 atoms, 2 faces) on 16 vCPUs (AMD EPYC), summing to 12 min.", "r²SCAN relaxation in a fixed cell, 3 runs (spin-polarised, cell with vacuum): from 1.9 min (36 atoms, 64 k-points, 5 steps) to 13 min (54 atoms, 40 k-points, 9 steps) on 16 vCPUs (Intel Xeon), summing to 24 min.", "r²SCAN single point, 6 runs (spin-polarised): from 53 s (18 atoms, 1,152 k-points) to 9.4 min (54 atoms, 84 k-points, cell with vacuum) on 16 vCPUs (Intel Xeon), summing to 22 min.", "Together these used 16 vCPU-hours.", "These runs were for 3 cuts of its faces together."]}}